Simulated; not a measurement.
{"fragment": "Rh(EtCp)(CO)2", "formula": "RhC9H9O2", "abbreviations": {"EtCp": "ethylcyclopentadienyl, C7H9"}, "face": "Rh(111)", "about": "Part of a network of reactions for the thermal atomic layer deposition of Rh on itself. The slab was cut from the crystal at rev-vdW-DF2's lattice (a = 3.811 Å), and is 6.6 Å thick, with its lowest 50% of atoms held. In rev-vdW-DF2's tests of this slab with Cl, CO and an adatom, a finer k-mesh than the energies' moved an energy of adsorption by up to 0.01 eV (0.6%), a wider cell (where the site was the same) by 0.04 eV (2.1%), and more held layers by 0.06 eV (3.0%), where the percentages are of those energies' mean size. The clean slab has no moment in rev-vdW-DF2, but r²SCAN+rVV10 has a magnetic state that is 3 meV an atom lower, which isn't used.", "method": "Plane-wave PAW DFT. rev-vdW-DF2 made the structures and vibrations, from starts that learned potentials proposed, and r²SCAN+rVV10, optB88-vdW and RPBE are single points on those structures. optB88-vdW is close kin to rev-vdW-DF2, so their agreement shows little, and RPBE has no dispersion, so it binds large fragments too weakly. A star marks what is adsorbed. Each fragment is alone in its cell on a clean face, where a film that grows is crowded and rough. Energies are electronic, with no zero-point energy unless they say so. The slab is Rh100, with its lowest 50 atoms held, in a cell of 1.57 nm² by 25 Å, with a dipole correction. Its k-mesh is 2×2 shifted for structures and 3×3 for energies, which are extrapolated from a Gaussian smearing of 0.2 eV. Each energy had a search for lower electronic states. rev-vdW-DF2's also tested for a magnet, and the other methods have spin only where it found one. Free molecules and solids were relaxed in rev-vdW-DF2 too, in cells and meshes of their own, and each method has one cutoff for them and the slab. Atoms count as bonded within 1.22 times the sum of their covalent radii plus 0.1 Å, and hollows of different stacking aren't told apart. Wavenumbers are with the slab held still, so by the reduced mass the stretch of a bond to one of its atoms is too low, by up to about half where that atom is much the lighter.", "search": "The learned potential PET-MAD relaxed 112 starts, which were made by bringing the free molecule down onto the face, and as that could put its centre on the slab, 72 more that were docked. It then tried 96 changes to the lowest. Another learned potential relaxed 144 more starts. DFT relaxed 4 of the proposed structures.", "known_errors": ["Against 9 binding energies of H, O and small molecules on Ru, Rh and Ir, derived from measurements, the mean absolute error was 0.33 eV (29% of the mean size) in rev-vdW-DF2, 0.49 (43%) in r²SCAN+rVV10, 0.33 (29%) in optB88-vdW and 0.29 (25%) in RPBE. In rev-vdW-DF2, all of them were too strong. RPBE's error is mostly that of NH₃ and two alkanes, which it binds too weakly or not at all. In rev-vdW-DF2, 7 differences between them of over 0.2 eV (0.61 on average) were 25% off, and 100% had the right sign. So rev-vdW-DF2 missed our pass mark (0.2 eV and 25%, with differences under 50% off and 85% right in sign). Trends between faces are barely tested. No measured case had a halogen, a precursor or a large ligand, or was on Mo or a compound.", "In all 26 whole reactions that were checked against tabulated enthalpies (of metal halides, carbonyls and RuO₄), all four methods put the way from the gaseous precursor to the film too far uphill, by a mean 1.6 to 1.9 eV a molecule (47% to 57% of the mean size). Their spread doesn't show this error, and how it's shared among the steps is unknown.", "A random 75 early fragments were searched again, about three times as hard and from another seed. In rev-vdW-DF2 that found a state over 0.1 eV lower (3% of a mean formation energy) in 6 of them, by at most 0.8 eV. The larger ones among them had had about 50 to 65 starts on PET-MAD, where later ones have 112."], "first_starts_that_became_something_else_on_PET-MAD": {"Rh(EtCp)(CO)* + CO*": 11, "Rh(cyclo[C(CH2CH3)CCHCHCH])(CO)2* + H*": 2}, "adsorption_energy_eV": {"reaction": "Rh(EtCp)(CO)2(g) → Rh(EtCp)(CO)2*", "rev-vdW-DF2": -3.37, "r²SCAN+rVV10": -3.89, "optB88-vdW": -3.41, "RPBE": -1.35, "range": "2.54 eV, 85% of their mean size (0.52 eV without RPBE)", "signs": "agree"}, "formation_energy_eV": {"reaction": "Rh(solid) + 9 CH4(g) + 2 H2O(g) → Rh(EtCp)(CO)2* + 15.5 H2(g)", "rev-vdW-DF2": 7.86, "r²SCAN+rVV10": 8.8, "optB88-vdW": 7.63, "RPBE": 10.72, "range": "3.09 eV, 35% of their mean size (1.17 eV without RPBE)", "signs": "agree"}, "desorption": {"about": "Whole, by detailed balance with an ideal gas, assuming that every collision sticks with no barrier, on 15 sites a nm². It may react sooner. The adsorbate's atoms vibrate harmonically on a rigid slab, with imaginary modes and those under 50 cm⁻¹ raised to that, which understates the entropy of what is loosely bound.", "°C": [200, 300, 400], "rev-vdW-DF2_zero_point_change_on_adsorbing_eV": -0.02, "free_energy_of_adsorption_at_10_Pa_eV": {"rev-vdW-DF2": [-1.92, -1.62, -1.32], "r²SCAN+rVV10": [-2.43, -2.13, -1.84], "optB88-vdW": [-1.96, -1.66, -1.36], "RPBE": [0.11, 0.41, 0.7]}, "log10_rate_constant_per_s": {"rev-vdW-DF2": [-16.7, -10.5, -6.3], "r²SCAN+rVV10": [-22.2, -15.1, -10.1], "optB88-vdW": [-17.1, -10.9, -6.6], "RPBE": [4.8, 7.2, 8.9], "range": [27.0, 22.3, 19.0], "range_without_RPBE": [5.5, 4.6, 3.8]}}, "in_rev-vdW-DF2": {"bonded": "Rh to 3 Rh; C to 1 Rh (×2)", "bonds_to_the_slab_Å": {"Rh1–Rh(s)": [2.64, 2.72, 2.74], "C18–Rh(s)": [1.93], "C20–Rh(s)": [1.93]}, "own_bonds_Å": {"C2–C6": 1.53, "Rh1–C9": 2.3, "C6–C9": 1.5, "Rh1–C10": 2.31, "C9–C10": 1.44, "Rh1–C12": 2.29, "C10–C12": 1.43, "Rh1–C14": 2.24, "C12–C14": 1.43, "Rh1–C16": 2.26, "C9–C16": 1.44, "C14–C16": 1.43, "Rh1–C18": 2.08, "C18–O19": 1.18, "Rh1–C20": 2.09, "C20–O21": 1.18}, "bader_charge_e": -0.06, "bader_charges_e": {"Rh1": 0.42, "C2": 0.02, "C6": 0.07, "C9": -0.06, "C10": -0.09, "C12": -0.08, "C14": -0.07, "C16": -0.08, "C18": 0.82, "O19": -1.11, "C20": 0.83, "O21": -1.11}, "work_function_eV": {"clean": 5.42, "with_it": 4.65}, "d_band_centre_of_the_bonded_atoms_when_clean_eV": -1.77, "largest_move_of_a_slab_atom_Å": 0.21, "wavenumbers_cm-1": "29 46 55 60 77 86 98 123 132 156 216 223 227 242 266 303 324 343 366 400 416 446 464 510 548 563 625 758 782 803 806 848 881 901 968 1015 1029 1037 1045 1053 1190 1214 1244 1293 1330 1352 1358 1391 1414 1430 1443 1451 1780 1796 2890 2911 2974 2988 3019 3113 3124 3140 3151", "structure_Å": "Rh1 0.00 0.00 2.29; C2 2.81 -2.52 3.57; H3 2.39 -2.65 2.56; H4 3.11 -3.51 3.94; H5 3.73 -1.91 3.48; C6 1.79 -1.88 4.51; H7 0.93 -2.55 4.65; H8 2.24 -1.76 5.52; C9 1.31 -0.53 4.10; C10 2.02 0.44 3.31; H11 2.99 0.29 2.84; C12 1.26 1.64 3.27; H13 1.54 2.56 2.76; C14 0.05 1.42 4.01; H15 -0.75 2.14 4.16; C16 0.09 0.09 4.54; H17 -0.68 -0.38 5.14; C18 -0.55 -2.00 2.09; O19 -0.86 -2.80 2.91; C20 -2.02 0.48 2.08; O21 -2.87 0.59 2.89; Rh(s) -0.23 -1.76 0.20; Rh(s) -1.62 0.65 0.19; Rh(s) 1.14 0.63 -0.01"}, "run_times": ["a search for a fragment's poses with the learned potential PET-MAD (121 atoms): 2,122 s on 16 vCPUs (AMD EPYC).", "relaxations with a learned potential, and not DFT (121 atoms): 78 s on one shared H100.", "rev-vdW-DF2 relaxation of a slab, 5 runs (100 to 121 atoms): 59 to 1,544 s each on 16 vCPUs (AMD EPYC, Intel Xeon).", "rev-vdW-DF2 single point on a slab, with a search for lower electronic states, 3 runs (100 to 121 atoms): 37 to 959 s each on 16 vCPUs (AMD EPYC).", "r²SCAN+rVV10 single point on a slab, with a search for lower electronic states, 2 runs (100 to 121 atoms): 352 to 601 s each on 16 vCPUs (AMD EPYC, Intel Xeon).", "optB88-vdW single point on a slab, with a search for lower electronic states, 2 runs (100 to 121 atoms): 75 to 140 s each on 16 vCPUs (AMD EPYC).", "RPBE single point on a slab, with a search for lower electronic states, 2 runs (100 to 121 atoms): 57 to 77 s each on 16 vCPUs (AMD EPYC).", "rev-vdW-DF2 force constants of an adsorbate by finite differences in the DFT code, 4 runs (121 atoms): 1,017 to 1,754 s each on 16 vCPUs (AMD EPYC, Intel Xeon)."]}